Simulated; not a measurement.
{"formula": "LaIrAs", "space_group": "I4_1md", "property": "Bader charges", "method": {"name": "r²SCAN, with Bader's analysis of the density", "program": "our DFT code", "known_error": "In our tests on over 100 crystals, our DFT code's and VASP's mean charges of an element differed by 0.01 e in the median, and by about 0.3 e at most, in perchlorates, where our DFT code's match a calculation with all the electrons."}, "notes": ["A Bader charge is not an oxidation state: in a salt it's usually smaller, and in an alloy it also counts how the atoms share the space.", "Our own script averages the atoms' charges, and gives any maximum of the density on a bond between two like atoms of a non-metal or metalloid to those atoms.", "Electrons between the atoms, as in an electride, count as an atom's unless the density has a maximum there.", "The values leave out spin–orbit coupling."], "values": {"mean_charges_e": {"La": 1.65, "Ir": -1.06, "As": -0.59}, "mean_basin_volumes_Å3": {"La": 20.9, "Ir": 24.6, "As": 21.0}}, "structure": {"cell": {"a": 4.225, "c": 14.901}, "sites": [["La", "4a", 0, 0, 0], ["Ir", "4a", 0, 0, 0.4135], ["As", "4a", 0, 0, 0.5792]], "relaxed_in": "r²SCAN", "starting_structure": "a calculated one from the Materials Project"}, "ground_state": {"method": "r²SCAN", "program": "our DFT code", "energy_above_hull_meV_per_atom": 56, "magnetic_order": "none"}, "run_times": {"this_property": ["Our DFT code, r²SCAN single point with Bader charges (6 atoms, 800 k-points): 30 s on 4 vCPUs (AMD EPYC)."]}}